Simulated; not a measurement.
{"formula": "MoO3", "space_group": "Pnma", "property": "a U for most anions' p and metals' d shells, and the gap", "method": {"name": "ACBN0, starting from the crystal as relaxed in r²SCAN+rVV10", "program": "Octopus 16.4; Quantum ESPRESSO 7.5", "run_in": "PBEsol+U by ACBN0", "as_run": ["Octopus calculated a U, less its J, for each shell below, from its own orbitals and occupations by ACBN0, self-consistently in PBEsol, without spin or spin–orbit coupling and with no atom moved."], "by_quantity": ["band gap: PBEsol with ACBN0's U's"], "in_general": "ACBN0 gives most anions' p shells and most metals' filled or filling d shells a U, from their Hartree–Fock energy, self-consistently in PBEsol without spin–orbit coupling. Its orbitals aren't orthogonalised, which can change gaps by 1 eV. A magnet starts from its ground state's order, and its orbitals' states aren't searched. On 67 crystals, four magnetic, our tests missed measured gaps by 0.5 eV on average, and by up to 2.4. Octopus calculates the U's and the bands, and Quantum ESPRESSO checks the gap with the same U's. Our own scripts read the gaps from them."}, "notes": ["Octopus calculated a U, less its J, for each shell below, from its own orbitals and occupations by ACBN0, self-consistently in PBEsol, without spin or spin–orbit coupling and with no atom moved.", "The band edges were sought on the k-mesh, and at the ground state's own edges and nearest valleys."], "values": {"band_gap_by_ACBN0_in_eV": 2.82, "mean_U_of_the_most_electronegative_anion's_p_shell_by_ACBN0_in_eV": 7.7}, "structure": {"cell": {"a": 13.766, "b": 3.677, "c": 3.907}, "sites": [["Mo", "4c", 0.105, 0.25, 0.0779], ["O", "4c", 0.0889, 0.25, 0.5205], ["O", "4c", 0.2256, 0.25, 0.0345], ["O", "4c", 0.4338, 0.25, 0.4999]], "relaxed_in": "r²SCAN+rVV10", "starting_structure": "a measured one from the Crystallography Open Database"}, "notes_on_the_results": {"notes": ["Hubbard U: Mo 4d 1.19, O1 2p 7.82, O2 2p 7.45 and O3 2p 7.93 eV. No other shell gets one. A state counts towards a U by its share on that shell, so the U is smaller, often by half, where the shell's band mixes with another.", "Band gap: those U's give 2.82 eV (Quantum ESPRESSO, which checks it, gives 2.84 eV). It is indirect, and the least direct one is 3.84 eV. In plain PBEsol, on the same structure, the gap is 1.98 eV."]}, "run_times": {"this_calculation": ["Octopus, PBEsol ACBN0 self-consistent DFT+U ground state with a second run without U (16 atoms, 32 k-points, 22×24×82 real-space grid): 20 min on 16 vCPUs (AMD EPYC)."]}}